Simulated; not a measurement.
{"formula": "Cs2TlCaCl5", "space_group": "P4/mmm", "property": "relaxed structure and formation energy", "method": {"name": "r²SCAN+rVV10", "program": "our DFT code"}, "notes": ["A learned potential took the relaxation's first steps, and DFT finished it. No distortion of lower symmetry was looked for, except any that an order of spins or orbitals brings, so the crystal may be unstable against one.", "The values with spin–orbit coupling rest on a further run, with no atom moved. All the others leave it out. In our tests on six compounds, our DFT code and VASP differed by 0.01 eV per atom on average in the coupling's effect on the formation energy.", "The hull is built from a list of measured and predicted phases of these elements, in the same method. Most of those were relaxed by a learned potential and then loosely by DFT, which in a few left the potential's cell as it was.", "Without spin–orbit coupling, which lowers free atoms of Tl, Pb, Bi and Po, the cohesive energy is too high.", "A label such as Cl1 counts that element's sites, in the structure's order.", "The formation energy is relative to bcc Cs, hcp Tl, fcc Ca and Cl₂ molecules.", "Our list of phases has no other structure of this formula, so none was compared.", "Without spin–orbit coupling, the gap in r²SCAN+rVV10 of a halide of Tl or Pb is typically about 10% too narrow.", "With spin–orbit coupling a gap in r²SCAN+rVV10 is usually too narrow, so it needn't be nearer the real one than the gap without."], "structure": {"cell": {"a": 5.219, "c": 11.706}, "sites": [["Cs", "2g", 0, 0, 0.2851], ["Tl", "1c", 0.5, 0.5, 0], ["Ca", "1d", 0.5, 0.5, 0.5], ["Cl", "1a", 0, 0, 0], ["Cl", "2e", 0, 0.5, 0.5], ["Cl", "2h", 0.5, 0.5, 0.2653]], "relaxed_in": "r²SCAN+rVV10", "before_relaxation": {"source": "a calculated one from the Alexandria database", "space_group": "P4/mmm", "cell": {"a": 5.332, "c": 11.883}, "sites": [["Cs", "2g", 0, 0, 0.2834], ["Tl", "1c", 0.5, 0.5, 0], ["Ca", "1d", 0.5, 0.5, 0.5], ["Cl", "1a", 0, 0, 0], ["Cl", "2e", 0, 0.5, 0.5], ["Cl", "2h", 0.5, 0.5, 0.2654]]}}, "values": {"formation_energy_eV_per_atom": -2.225, "energy_above_hull_meV_per_atom": 60, "cohesive_energy_eV_per_atom": 3.63, "band_gap_eV": 3.89, "gap_is_direct": true, "least_direct_gap_eV": 3.89, "density_g_per_cm3": 3.58, "volume_Å3_per_atom": 35.43, "magnetic_order": "none", "formation_energy_with_spin_orbit_eV_per_atom": -2.204, "band_gap_with_spin_orbit_eV": 3.6, "least_direct_gap_with_spin_orbit_eV": 3.6, "dimensions_of_bonding": 3, "is_polar": false, "nearest_neighbours_Å": {"Ca–Cl": 2.61, "Tl–Cl": 3.11, "Cs–Cl": 3.34}, "neighbours": {"Cs": "9 Cl (1 at 3.34, 4 at 3.62 and 4 at 3.70 Å)", "Tl": "6 Cl (2 at 3.11 and 4 at 3.69 Å, the nearest two 180° apart)", "Ca": "6 Cl (4 at 2.61 and 2 at 2.75 Å) [CaCl₆ octahedron]", "Cl1": "2 Cs at 3.34 Å (180° apart) and 4 Tl at 3.69 Å", "Cl2": "2 Ca at 2.61 Å (180° apart) and 4 Cs at 3.62 Å", "Cl3": "1 Ca at 2.75 Å, 1 Tl at 3.11 Å and 4 Cs at 3.70 Å"}, "lowest_mixture_of_other_formulas": [{"formula": "CsCaCl3", "space_group": "Pm-3m", "share_of_atoms": 0.556, "formation_energy_eV_per_atom": -2.691, "structure_is_from": "the Materials Project"}, {"formula": "CsCl", "space_group": "Pm-3m", "share_of_atoms": 0.222, "formation_energy_eV_per_atom": -2.341, "structure_is_from": "the Materials Project"}, {"formula": "TlCl", "space_group": "Pm-3m", "share_of_atoms": 0.222, "formation_energy_eV_per_atom": -1.214, "structure_is_from": "the Materials Project"}], "energy_above_that_mixture_meV_per_atom": 60}, "notes_on_the_results": {"notes": ["Through its 6 Cl, Tl shares edges with 4 Tl, and corners with 4 Tl (Tl–Cl–Tl 180°) and 2 Ca. Through its 6 Cl, Ca shares corners with 2 Tl and 4 Ca (Ca–Cl–Ca 180°). That count leaves out Cs.", "No moments survive from a start with parallel spins.", "The band gap is direct, at R."], "on_the_method": {"known_error": "On compounds with a large volume per atom in our tests, it missed measured formation enthalpies by 0.06 eV per atom and volumes by 1.7% on average. Its competing phases and elements may have used any of our builds. Put on one zero, their energies agreed within 0.13 meV per atom in nine of ten, but about one magnetic run in fifty ended in another state."}}, "run_times": {"relaxation_and_ground_state": ["The learned potential PET-MAD, first guess at the structure, which DFT may not use (9 atoms): 11 s on 4 vCPUs (AMD EPYC).", "Our DFT code, r²SCAN+rVV10 single point, 2 runs (9 atoms): 6 s (18 k-points) and 8 s (32 k-points, spin-polarised) on 4 vCPUs (Intel Xeon).", "Our DFT code, r²SCAN+rVV10 relaxation (9 atoms, 32 k-points, 6 steps): 19 s on 4 vCPUs (Intel Xeon).", "Our DFT code, r²SCAN+rVV10 relaxation (9 atoms, 128 k-points, 2 steps): 6 s on 16 vCPUs (Intel Xeon).", "Our DFT code, r²SCAN+rVV10 single point with band energies, 2 runs (9 atoms, 32 k-points): 9 s (bands at 14 k-points) and 15 s (bands at 43 k-points) on 4 vCPUs (Intel Xeon).", "Our DFT code, r²SCAN+rVV10+SOC single point with band energies, 2 runs (9 atoms, 18 k-points): 6 s (bands at 8 k-points) and 11 s (with a search for the band edges over many further k-points) on 16 vCPUs (Intel Xeon).", "Together these used 11 vCPU-minutes."]}}